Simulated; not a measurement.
{"formula": "RaSrTe2", "space_group": "R-3m", "property": "refractive index and optical absorption", "method": {"name": "r²SCAN+rVV10 by independent particles, moved to HSE06's gap, without excitons, local fields, phonons or spin–orbit coupling", "program": "dft", "known_error": "In our tests on 54 crystals with direct gaps over 1.2 eV, it missed the refractive index measured below the gap by 3% on average, while Abbe numbers were about a quarter too high, and absorption near the edge was often only half the measured."}, "notes": ["The onsets share the error of HSE06's gap. In our tests on 150 semiconductors to which it gave 1 to 4 eV, HSE06 missed the measured gap by 0.3 eV on average, and was up to about 1 eV too narrow in ionic ones.", "Coordinates of k are in the reciprocal axes of the conventional cell.", "The remaining notes are on the crystal's structure and ground state.", "Nearly all the compounds of Ra from which the hull is built are copies of like elements' compounds, so a missing competing phase is likelier than usual.", "The gap in r²SCAN+rVV10 is typically 20 to 30% too narrow, by our tests.", "With spin–orbit coupling a gap in r²SCAN+rVV10 is usually too narrow, so it needn't be nearer the real one than the gap without."], "caution": "Some of these results are doubtful; see the notes after them.", "structure": {"cell": {"a": 4.9, "c": 24.118}, "sites": [["Ra", "3a", 0, 0, 0], ["Sr", "3b", 0, 0, 0.5], ["Te", "6c", 0, 0, 0.2432]], "relaxed_in": "r²SCAN+rVV10", "starting_structure": "a guess, made by putting other elements into another crystal's structure, with its cell estimated from like compounds, by learned potentials and a fit to DFT's volumes"}, "values": {"refractive_index_at_long_wavelengths": 2.31, "electronic_permittivity": 5.34, "refractive_index_at_589_nm": 2.49, "refractive_index_at_589_nm_by_polarisation": {"across c": 2.48, "along c": 2.5}, "birefringence_at_long_wavelengths": 0.012, "birefringence_at_589_nm": 0.023, "abbe_number": null, "onset_of_direct_absorption_at_1_per_μm_eV": 2.95, "onset_above_band_gap_eV": 0.52, "onset_of_direct_absorption_at_10_per_μm_eV": 3.12, "direct_absorption_at_589_nm_per_μm": 0, "efficiency_of_an_ideal_solar_cell_0.5_μm_thick_by_direct_absorption_percent": 4.1}, "ground_state": {"method": "r²SCAN+rVV10", "program": "dft", "energy_above_hull_meV_per_atom": 16, "magnetic_order": "none"}, "notes_on_the_results": {"notes": ["Every transition is moved up by 0.42 eV, which makes the least direct gap 2.95 eV, as in HSE06. The band gap in HSE06 is 2.43 eV, and without phonons nothing is absorbed between the two.", "The transition across r²SCAN+rVV10's least direct gap, at the zone-boundary point k = (0, 0.5, 1), is allowed: its Kane energy 2|p|²/m is 1.86 eV, as a mean over polarisations (0.90 across c and 3.8 along c). Another strong transition lies only 0.07 eV higher, and isn't counted.", "The polarisations' onsets lie close together: their spread, from where one reaches 1 per μm to where all do, is 0.02 eV.", "Up to 10 eV, the mean ε₂, smoothed by 0.1 eV, has peaks of 9.1 at 5.7 eV and 8.7 at 6.6 eV.", "The mean index rises by 0.1740 from 656 to 486 nm, for an Abbe number of 8.6, which doesn't count, since with phonons the crystal would absorb some of that light across its indirect gap.", "Sunlight (AM1.5G) offers 7.1 mA/cm² above the band gap of 2.43 eV, of which a film 500 nm thick on a mirror, with no reflection at its front, absorbs 2.1 by direct transitions. With only the radiative loss of a perfect absorber with that gap, a film's efficiency would be 4.1%. With so indirect a gap a real film also absorbs with a phonon's help, as silicon does, and could be far more efficient.", "Spin–orbit coupling, which is left out, narrows the least direct gap by 0.29 eV, and may move the onsets by as much. A solar cell's efficiency could be far from this one."]}, "run_times": {"this_property": ["HSE06 single point (4 atoms, 64 k-points): 16 s on 16 vCPUs (Intel Xeon).", "r²SCAN+rVV10 single point with independent-particle optics, 2 runs (4 atoms, 108 k-points): 28 s (1 k-point for the optics, 22 empty bands) and 3.9 min (39 empty bands, k·p interpolation between the k-points) on 4 vCPUs (Intel Xeon).", "Together these used 22 vCPU-minutes."]}}